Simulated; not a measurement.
{"formula": "EuGaTeO6", "space_group": "P-31c", "property": "band gap", "method": {"name": "HSE06, without phonons or spin–orbit coupling", "program": "dft", "known_error": "We have no test on trivalent europium, whose empty 4f level may set the gap, and in our tests on three chalcogenides of divalent europium, whose gaps start from 4f levels, HSE06 was 1 to 1.5 eV narrower than the measured gap."}, "notes": ["The least direct gap is taken within one spin.", "HSE06's band edges were sought on its k-mesh, at points where the ground state's bands lie at or near their edges, and where its own levels pointed to a narrower gap. So a place that symmetry doesn't fix is usually taken from those bands, and is only rough.", "Spin–orbit coupling, which is left out, splits a partly filled f shell, and may change this gap markedly.", "Coordinates of k are in the reciprocal axes of the conventional cell.", "The remaining notes are on the crystal's structure and ground state.", "r²SCAN puts Eu's filled 4f levels too high, which narrows the gap of a compound of divalent Eu or closes it, and its volume can be 5% too small. It also binds trivalent Eu too weakly, by about 0.6 eV for each Eu atom beyond its usual error, in our test against measurement.", "r²SCAN can choose the wrong magnetic order, or give one to a crystal that really has none."], "caution": "The crystal's structure or ground state is in some doubt; see the notes after the results.", "structure": {"cell": {"a": 5.122, "c": 10.038}, "sites": [["Eu", "2b", 0, 0, 0], ["Ga", "2c", "1/3", "2/3", 0.25], ["Te", "2d", "2/3", "1/3", 0.25], ["O", "12i", 0.0082, 0.3706, 0.6425]], "relaxed_in": "r²SCAN", "starting_structure": "a guess, made by putting other elements into another crystal's structure, and relaxing or resizing it with learned potentials"}, "values": {"band_gap_eV": 3.28, "gap_type": "indirect, but nearly direct", "valence_top_at": "M", "conduction_bottom_at": "near k = (0.33, −0.17, 0.47)", "least_direct_gap_eV": 3.29, "least_direct_gap_at": "M", "band_gap_with_spin_orbit_eV": null}, "ground_state": {"method": "r²SCAN", "program": "dft", "energy_above_hull_meV_per_atom": 0, "band_gap_eV": 0.53, "band_gap_with_spin_orbit_eV": 0.53, "magnetic_order": "ferromagnetic", "kind_of_order_is_decided_in_this_method": false}, "notes_on_the_results": {"notes": ["Both edges belong to the majority spin.", "HSE06 with spin–orbit coupling isn't set up here for magnets. The change that the coupling makes in r²SCAN would leave a gap of 3.28 eV, but what it does to this partly filled shell there needn't hold in HSE06.", "The remaining notes are on the crystal's structure and ground state.", "Its Eu has a moment of about 6 μB, which marks it as trivalent, or nearly so. The real trivalent ion has no moment in its ground state, since its orbital moment, which is left out here, cancels its spin. r²SCAN also puts its one empty majority-spin 4f level at or just above the Fermi level, which closes any real gap or makes it far too narrow.", "The magnetic order is undecided, since the lowest states are too close to rank with confidence.", "A distortion to a lower symmetry strains the crystal by up to 0.7% and shifts atoms by up to 0.02 Å, which is averaged out in the structure that is given."]}, "run_times": {"this_property": ["HSE06 single point with band energies (18 atoms, 30 k-points, bands at 9 k-points, spin-polarised): 66 s on 16 vCPUs (Intel Xeon)."]}}